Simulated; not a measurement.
{"formula": "Ag3SiF8", "space_group": "C222", "property": "magnetocrystalline anisotropy and orbital moments", "method": {"name": "r²SCAN with spin–orbit coupling, by second variation with a local stand-in for r²SCAN's exchange–correlation kernel in the spins' response", "program": "dft", "known_error": "On 20 ferromagnetic metals in our tests, given their measured structures and orders, it had the measured easy direction for 15 and the anisotropy constant within a factor of two for 10, but another order can reverse its sign."}, "notes": ["These values belong to the calculated collinear order, which may well not be the real one, and another order would have others.", "The finest k-mesh has 2,400 points, with 114 empty bands and a smearing of 0.1 eV.", "An element's sites are numbered as they come in the structure.", "The remaining notes are on the crystal's structure and ground state.", "Without a U, r²SCAN can turn an insulating oxide or halide with moments into a metal.", "r²SCAN can give a metal moments that are too large, or that the real one lacks, and can choose the wrong order."], "caution": "Some of these results are doubtful; see the notes after them.", "values": {"anisotropy_constant_MJ_per_m3": null}, "structure": {"cell": {"a": 5.55, "b": 10.488, "c": 6.731}, "sites": [["Ag", "2a", 0, 0, 0], ["Ag", "4k", 0.25, 0.25, 0.7534], ["Si", "2d", 0, 0, 0.5], ["F", "4g", 0, 0.206, 0], ["F", "4h", 0, 0.1652, 0.5], ["F", "8l", 0.2143, 0.0032, 0.6771]], "relaxed_in": "r²SCAN", "starting_structure": "a calculated one from the Alexandria database"}, "ground_state": {"method": "r²SCAN", "program": "dft", "energy_above_hull_meV_per_atom": 63, "magnetic_order": "ferromagnetic", "kind_of_order_is_decided_in_this_method": false}, "notes_on_the_results": {"notes": ["None of the figures below is given as a value, since it is an oxide or a halide that comes out as a metal, which is often false and then spoils the anisotropy.", "Spin–orbit coupling is added to the collinear state by second variation. In r²SCAN the spin moments within atomic spheres are Ag1 0.23, Ag2 0.21, F1 0.13 μB. The net spin moment gives μ₀M = 0.06 T.", "The easiest direction comes out as c. Spins along a cost 0.082 meV per magnetic atom more, and along b, the hardest, 0.446. The barrier between the first two is K = 0.202 MJ/m³, to within about 0.031 from the k-points and their smearing.", "Orbital moments within atomic spheres, in second variation, with the spins along c and then along a, and positive where parallel to the atom's spin: Ag1 0.075 and 0.115; Ag2 0.036 and 0.048; F1 −0.010 and −0.013 μB.", "The remaining notes are on the crystal's structure and ground state.", "The magnetic order is undecided, since the lowest states are too close to rank with confidence.", "The ground state's Fermi level lies about 0.5 eV below a gap of about 2.1 eV, with 1 hole between them for every 12 atoms."]}, "run_times": {"this_property": ["r²SCAN single point with force-theorem magnetic anisotropy, 2 runs (12 atoms, 300 k-points, spin-polarised): 82 s and 4.7 min (2,400-point k-mesh for the non-self-consistent bands) on 16 vCPUs (AMD EPYC).", "pymatgen, Ewald sums of magnetic dipoles: 1 s on 4 vCPUs (AMD EPYC).", "Together these used 97 vCPU-minutes."]}}